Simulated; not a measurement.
{"formula": "Ba2PoF8", "space_group": "Imm2", "property": "effective masses", "method": {"name": "r²SCAN without spin–orbit coupling or phonons, as the bare bands' conductivity masses, averaged over each edge's carriers at 300 K", "program": "The DFT code and BoltzTraP2 26.3.1"}, "notes": ["A carrier's mass is the harmonic mean over directions.", "The distance to the next band is the least at one k-point, among the states within 0.1 eV of the edge.", "Spin–orbit coupling on its heavy atoms can change the masses markedly.", "Coordinates of k are in the reciprocal axes of the conventional cell.", "The remaining notes are on the crystal's structure and ground state.", "Nearly all the compounds of Po from which the hull is built are copies of like elements' compounds, so a missing competing phase is likelier than usual.", "Without spin–orbit coupling, the gap in r²SCAN of a compound of Pb, Bi or Po can be far wider than the real one, as it is in PbTe and Bi₂Te₃.", "With spin–orbit coupling a gap in r²SCAN is usually too narrow, so it needn't be nearer the real one than the gap without."], "caution": "Some of these results are doubtful; see the notes after them.", "structure": {"cell": {"a": 5.985, "b": 12.101, "c": 4.611}, "sites": [["Ba", "4d", 0, 0.316, 0], ["Po", "2a", 0, 0, 0.1851], ["F", "4c", 0.2652, 0, 0.4885], ["F", "4d", 0, 0.165, 0.4391], ["F", "8e", 0.2487, 0.1259, 0.993]], "relaxed_in": "r²SCAN", "starting_structure": "a guess, made by putting other elements into another crystal's structure, with its cell estimated from like compounds, by learned potentials and a fit to DFT's volumes"}, "values": {"electron_mass_mₑ": 2.8, "electron_masses_by_direction_mₑ": {"along a": 1.8, "along c": 2.3, "along b": 19}, "electron_density_of_states_mass_mₑ": 5.6, "effective_density_of_conduction_states_at_300_K_per_cm3": 3.3e+20, "conduction_bottom_at": "near k = (0, 0.96, 0.43)", "distance_to_the_next_conduction_band_eV": 1.13, "hole_mass_mₑ": 3.8, "hole_masses_by_direction_mₑ": {"along b": 2.7, "along a": 3.9, "along c": 6.0}, "hole_density_of_states_mass_mₑ": 6.0, "effective_density_of_valence_states_at_300_K_per_cm3": 3.6e+20, "valence_top_at": "near k = (0.33, 1, 0)", "distance_to_the_next_valence_band_eV": 0.56}, "ground_state": {"method": "r²SCAN", "program": "dft", "energy_above_hull_meV_per_atom": 5, "magnetic_order": "none"}, "notes_on_the_results": {"notes": ["The remaining notes are on the crystal's structure and ground state.", "The crystal's relaxation began in space group Cm with 11 atoms in the primitive cell, and ended within 0.03 Å of the higher symmetry of space group Imm2."], "on_the_method": {"known_error": "We have no test on bands as narrow as its holes', whose masses depend strongly on the functional, and whose real carriers often hop as small polarons."}}, "run_times": {"this_property": ["r²SCAN single point with band energies, 2 runs (11 atoms, 72 k-points): 19 s (bands at 2 k-points) and 25 s (bands at 65 k-points) on 4 vCPUs (Intel Xeon).", "r²SCAN single point with band energies, 4 runs (11 atoms, 72 k-points): from 20 s to 26 s (both of those: bands at 320 k-points) on 16 vCPUs (Intel Xeon), summing to 90 s.", "BoltzTraP2, band interpolation and Boltzmann transport (11 atoms, 2 bands, 561 irreducible k-points): 5 s on 4 vCPUs (AMD EPYC).", "Together these used 27 vCPU-minutes."]}}